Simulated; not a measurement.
{"formula": "PbAs4Te7", "space_group": "P-3m1", "property": "electric field gradients and quadrupole couplings", "method": {"name": "r²SCAN+rVV10", "program": "dft", "known_error": "In our tests on 74 crystals, 83 quadrupole couplings of various elements lay typically 10% from the measured ones, and within 25% four times in five, though small ones can be far off."}, "notes": ["The gradients are for atoms at rest. Vzz is the tensor's principal value of largest size. A coupling is the size of eQVzz/h, for the isotope's tabulated quadrupole moment Q (Stone, IAEA, INDC(NDS)-0833, 2021). A site's number counts its element's sites in the structure's order.", "Spin–orbit coupling is left out, which can move the gradients at and beside Pb and Te. In our tests it moved some heavy elements' by next to nothing, and Bi's in Bi₂Se₃ by over half.", "We haven't compared a gradient at Pb with measurement, so the known error doesn't cover it.", "The remaining notes are on the crystal's structure and ground state.", "The ground state's two gaps alone don't show whether spin–orbit coupling has inverted the bands.", "Without spin–orbit coupling, the gap in r²SCAN+rVV10 of a compound of Pb, Bi or Po can be far wider than the real one, as it is in PbTe and Bi₂Te₃.", "With spin–orbit coupling a gap in r²SCAN+rVV10 is usually too narrow, unless the bands are inverted, so it needn't be nearer the real one than the gap without."], "values": {"sites": {"Pb": {"Vzz_1e21_V_per_m2": -2.2, "asymmetry": 0.0}, "As1": {"Vzz_1e21_V_per_m2": 0.099, "asymmetry": 0.0, "Vzz_axis": "along c", "isotope": "75As", "quadrupole_coupling_size_MHz": 0.745, "highest_NQR_line_MHz": 0.372}, "As2": {"Vzz_1e21_V_per_m2": 0.31, "asymmetry": 0.0, "Vzz_axis": "along c", "isotope": "75As", "quadrupole_coupling_size_MHz": 2.32, "highest_NQR_line_MHz": 1.16}, "Te1": {"Vzz_1e21_V_per_m2": 5.94, "asymmetry": 0.0}, "Te2": {"Vzz_1e21_V_per_m2": -10.7, "asymmetry": 0.0}, "Te3": {"Vzz_1e21_V_per_m2": -9.39, "asymmetry": 0.0}, "Te4": {"Vzz_1e21_V_per_m2": 13.2, "asymmetry": 0.0}}}, "structure": {"cell": {"a": 4.125, "c": 23.635}, "sites": [["Pb", "1a", 0, 0, 0], ["As", "2d", "1/3", "2/3", 0.1667], ["As", "2d", "1/3", "2/3", 0.4235], ["Te", "1b", 0, 0, 0.5], ["Te", "2c", 0, 0, 0.2312], ["Te", "2d", "1/3", "2/3", 0.6427], ["Te", "2d", "1/3", "2/3", 0.9103]], "relaxed_in": "r²SCAN+rVV10", "starting_structure": "a calculated one from the Alexandria database"}, "ground_state": {"method": "r²SCAN+rVV10", "program": "dft", "energy_above_hull_meV_per_atom": 37, "magnetic_order": "none"}, "notes_on_the_results": {"notes": ["By Löwdin's projections, As1's p orbital along the axis of Vzz holds 1.00 electrons, and the two across it 1.00 each on average; As2's p orbital along the axis of Vzz holds 1.00 electrons, and the two across it 1.01 each on average. These counts move charge from anions to cations, so they compare only between sites with like neighbours, and to about 0.03 electron. In our tests an imbalance of under 0.2 electron followed the gradient poorly."]}, "run_times": {"this_property": ["r²SCAN+rVV10 single point with electric field gradients (12 atoms, 144 k-points): 54 s on 4 vCPUs (Intel Xeon).", "r²SCAN+rVV10 single point (12 atoms, 144 k-points): 50 s on 4 vCPUs (Intel Xeon).", "Together these used 6.9 vCPU-minutes."]}}